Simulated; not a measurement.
{"formula": "BaLaFeO4", "space_group": "Pnma", "property": "relaxed structure and formation energy", "method": {"name": "r²SCAN+U (U = 2.5 eV on Fe)", "program": "dft", "known_error": "On oxides and halides with a U in our tests, it missed measured formation enthalpies by 0.03 eV per atom and volumes by 1% on average. Its competing phases and elements may have used any of our builds. Put on one zero, their energies agreed within 0.13 meV per atom in nine of ten, but about one magnetic run in fifty ended in another state."}, "notes": ["The hull is built from a list of measured and predicted phases of these elements, in the same method. Most of those were relaxed by a learned potential and then loosely by DFT, which in a few left the potential's cell as it was.", "The energies of the metals with a U, and of O₂, F₂ and Cl₂, each have a shift that is fitted to measured formation enthalpies.", "A label such as O1 counts that element's sites, in the structure's order.", "The formation energy is relative to bcc Ba, double hcp La, Fe's fitted energy and O₂'s fitted energy.", "In our tests on oxides, the gap in r²SCAN with a U missed measured ones by 0.5 eV on average, and was about as often too wide as too narrow.", "r²SCAN+U can choose the wrong magnetic order, or give one to a crystal that really has none."], "structure": {"cell": {"a": 7.045, "b": 5.817, "c": 10.254}, "sites": [["Ba", "4c", 0.1713, 0.25, 0.4216], ["La", "4c", 0.002, 0.25, 0.7927], ["Fe", "4c", 0.1875, 0.25, 0.0744], ["O", "4a", 0, 0, 0], ["O", "4c", 0.3514, 0.25, 0.9303], ["O", "8d", 0.2235, 0.5135, 0.6929]], "relaxed_in": "r²SCAN+U (U = 2.5 eV on Fe)", "before_relaxation": {"source": "a guess, made by putting other elements into another crystal's structure, and relaxing or resizing it with learned potentials", "space_group": "P2_12_12_1", "cell": {"a": 5.906, "b": 7.242, "c": 10.08}, "sites": [["Ba", "4a", 0.0076, 0.0797, 0.4202], ["La", "4a", 0.0162, 0.2481, 0.8007], ["Fe", "4a", 0.0113, 0.5342, 0.4143], ["O", "4a", 0.0028, 0.3944, 0.5698], ["O", "4a", 0.1555, 0.7521, 0.4668], ["O", "4a", 0.2405, 0.4494, 0.3], ["O", "4a", 0.2496, 0.9878, 0.1867]]}}, "values": {"formation_energy_eV_per_atom": -2.884, "energy_above_hull_meV_per_atom": 2, "band_gap_eV": 2.48, "gap_is_direct": false, "least_direct_gap_eV": 2.59, "density_g_per_cm3": 6.26, "volume_Å3_per_atom": 15.01, "magnetic_order": "antiferromagnetic", "kind_of_order_is_decided_in_this_method": true, "net_moment_μB_per_formula_unit": 0.0, "dimensions_of_bonding": 3, "is_polar": false, "nearest_neighbours_Å": {"Fe–O": 1.88, "La–O": 2.42, "Ba–O": 2.72}, "neighbours": {"Ba": "11 O at 2.72 to 3.32 Å", "La": "8 O at 2.42 to 2.84 Å", "Fe": "5 O (1 at 1.88, 2 at 1.94 and 2 at 2.11 Å) [FeO₅ square pyramid]", "O1": "2 Fe at 2.11 Å (180° apart), 2 La at 2.58 Å and 2 Ba at 2.85 Å", "O2": "1 Fe at 1.88 Å, 2 La at 2.52 and 2.84 Å and 3 Ba (1 at 2.72 and 2 at 2.91 Å)", "O3": "1 Fe at 1.94 Å, 2 La at 2.42 and 2.49 Å and 3 Ba (1 at 2.82, 1 at 3.20 and 1 at 3.32 Å)"}, "shortest_distances_of_other_pairs_Å": {"La–Fe": 3.17, "Ba–Fe": 3.41, "La–La": 3.63, "Ba–La": 3.74}, "lowest_mixture_of_other_formulas": [{"formula": "Ba6La2Fe4O15", "space_group": "Cc", "share_of_atoms": 0.482, "formation_energy_eV_per_atom": -2.724, "structure_is_from": "the Materials Project"}, {"formula": "BaLa2Fe2O7", "space_group": "I4/mmm", "share_of_atoms": 0.429, "formation_energy_eV_per_atom": -2.886, "structure_is_from": "the Materials Project"}, {"formula": "La2O3", "space_group": "P-3m1", "share_of_atoms": 0.089, "formation_energy_eV_per_atom": -3.771, "structure_is_from": "the Materials Project"}], "energy_above_that_mixture_meV_per_atom": 2}, "notes_on_the_results": {"notes": ["DFT reaches this structure both by itself and after a learned potential has taken the relaxation's first steps. No distortion of lower symmetry was looked for, except any that an order of spins or orbitals brings, so the crystal may be unstable against one.", "The crystal's relaxation began in space group P2_12_12_1 with 28 atoms in the primitive cell, and ended within 0.03 Å of the higher symmetry of space group Pnma.", "Through its 11 O, Ba shares faces with 2 Ba, 6 La and 3 Fe, edges with 2 Ba and 2 Fe, and corners with 8 Ba and 3 La. Through its 8 O, La shares faces with 6 Ba, 2 La and 1 Fe, edges with 2 Fe, and corners with 3 Ba, 2 La and 3 Fe. Through its 5 O, Fe shares faces with 3 Ba and 1 La, edges with 2 Ba and 2 La, and corners with 3 La and 2 Fe (Fe–O–Fe 180°).", "Another structure of this formula, one built by analogy with a form of BaLaGaO₄, in space group P2_12_12_1, lies 5 meV per atom above the crystal, which counts as a tie, and its volume is about 3% larger.", "Occupations of the d shells' natural orbitals, out of 1 for each spin, with U = 2.5 eV on Fe: Fe, majority 1.00 × 2, 0.99 × 3 and minority 0.28, 0.25, 0.15, 0.14, 0.10.", "The band gap is indirect, from the zone-boundary point k = (0, 0.5, 0.5) to the zone-boundary point k = (0.5, 0, 0). The least direct gap lies at the zone-boundary point k = (0, 0, 0.5). Here k is in the reciprocal axes of the conventional cell."]}, "run_times": {"relaxation_and_ground_state": ["The learned potential PET-OMat, first guess at the structure, which DFT may not use (28 atoms): 13 s on 4 vCPUs (Intel Xeon).", "r²SCAN+U single point, 8 runs (28 atoms): from 20 s (24 k-points, light settings) to 52 s (24 k-points, spin-polarised) on 4 vCPUs (AMD EPYC), summing to 5.1 min.", "r²SCAN+U single point, 19 runs (spin-polarised): from 10 s (28 atoms, 24 k-points, light settings) to 55 s (56 atoms, 40 k-points, light settings) on 16 vCPUs (AMD EPYC), summing to 8.2 min.", "r²SCAN+U relaxation, 7 runs (28 atoms, spin-polarised): from 27 s (24 k-points, 3 steps) to 59 s (96 k-points, 2 steps) on 16 vCPUs (AMD EPYC), summing to 4.8 min.", "r²SCAN+U single point with band energies, 3 runs (28 atoms, 96 k-points, spin-polarised): from 68 s (bands at 19 k-points) to 1.8 min (bands at 74 k-points) on 16 vCPUs (AMD EPYC), summing to 4.2 min.", "Together these used 4.9 vCPU-hours."]}}